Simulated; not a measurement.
{"formula": "Sr2Pd3Sn2", "space_group": "C2/m", "property": "plasma frequency and Fermi velocity", "method": {"name": "r²SCAN", "program": "The DFT code and BoltzTraP2 26.3.1", "known_error": "In our tests on 28 metals, its plasma frequencies missed the measured ones by 13% in the median and were mostly too high, most of all in the magnets Fe and FeSn, at 1.7 and 2.6 times the measured."}, "notes": ["BoltzTraP2 interpolated the bands from 897 irreducible k-points. The sums over the Fermi surface are at 300 K, without spin–orbit coupling. The plasma frequency is Drude's, unscreened. All electrons are taken to have one mean free path λ, which isn't calculated. Correlations that make electrons heavier are left out."], "structure": {"cell": {"a": 11.935, "b": 4.252, "c": 7.442, "beta": 113.92}, "sites": [["Sr", "4i", 0.3731, 0, 0.2508], ["Pd", "2a", 0, 0, 0], ["Pd", "4i", 0.1548, 0, 0.4284], ["Sn", "4i", 0.3558, 0, 0.7863]], "relaxed_in": "r²SCAN", "starting_structure": "a calculated one from the Alexandria database"}, "values": {"plasma_frequency_eV": 3.14, "rms_fermi_velocity_1e5_m_per_s": 5.61, "resistivity_times_mean_free_path_1e-16_ohm_m2": 31.3, "lowest_plasma_frequency_eV": 0.97, "highest_plasma_frequency_eV": 4.75, "resistivity_times_mean_free_path_along_best_axis_1e-16_ohm_m2": 14.3, "resistivity_times_mean_free_path_along_worst_axis_1e-16_ohm_m2": 210}, "ground_state": {"method": "r²SCAN", "program": "dft", "energy_above_hull_meV_per_atom": 80, "magnetic_order": "none"}, "notes_on_the_results": {"notes": ["The plasma frequency is 4.75 eV along b, 2.46 at 13° from the normal to the ab plane and 0.97 at 13° from a, with a root mean square of 3.14. On their own k-mesh, these sums have 0.30 states per eV and atom at the Fermi level.", "The resistivity times λ is 14.3 × 10⁻¹⁶ Ω m² along b, 47.2 at 10° from the normal to the ab plane and 210 at 10° from a, with a harmonic mean of 31.3."]}, "run_times": {"this_property": ["r²SCAN single point with band energies, 5 runs (7 atoms, 288 k-points): from 10 s to 21 s (both of those: bands at 320 k-points) on 16 vCPUs (AMD EPYC), summing to 72 s.", "BoltzTraP2, band interpolation and Boltzmann transport, 3 runs (7 atoms, 4 bands): from 3 s (352 irreducible k-points) to 4 s (897 irreducible k-points) on 4 vCPUs (AMD EPYC), summing to 11 s.", "Together these used 20 vCPU-minutes."]}}